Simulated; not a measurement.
{"series": "Loss of X from SnX3 as a radical, in the gas", "what_changes": "the ligand X", "about": "These values are gathered from the members' own records, and the series may have further members that aren't given here. A pair of members is compared in the methods that have both. The methods disagree on it if two put it in opposite orders, each by more than any stated margin, and it's otherwise too close to tell if one is within that margin. Signs are counted likewise. A percentage is null where the mean size is within the margin. Agreement between methods doesn't show that they're right.", "quantities": [{"quantity": "the reaction's enthalpy at 298 K, in kJ/mol", "methods_and_checks": ["Single points, in Gaussian bases, on PBE0-D3(BJ) structures, with shared vibrational and spin–orbit terms. CCSD(T) is in a triple-zeta basis, with MP2's correction to quadruple zeta. A member may never have been made. The check that follows covers only the members that are marked as within it. On 36 measured main-group bond enthalpies (nearly all to H, halogens or alkyls, and none of them to Ga or In), ωB97M-V is off by a mean of 10 kJ/mol (3.1%), and passes the marks that were set beforehand."], "members": [{"member": "SnH3 (X = H)", "note": "It's within the check.", "ωB97M-V": 205.0, "PBE0-D3(BJ)": 204.4, "r²SCAN-D4": 216.7, "ωB97M(2)": 204.7, "CCSD(T)": 199.2}, {"member": "SnMe3 (X = Me)", "note": "It's within the check.", "ωB97M-V": 168.3, "PBE0-D3(BJ)": 170.1, "r²SCAN-D4": 162.2, "ωB97M(2)": 169.5, "CCSD(T)": 159.8}, {"member": "SnEt3 (X = Et)", "note": "It's within the check.", "ωB97M-V": 153.5, "PBE0-D3(BJ)": 152.8, "r²SCAN-D4": 145.9, "ωB97M(2)": 156.2, "CCSD(T)": 149.9}, {"member": "SnF3 (X = F)", "note": "It's within the check.", "ωB97M-V": 254.4, "PBE0-D3(BJ)": 254.0, "r²SCAN-D4": 275.3, "ωB97M(2)": 250.4, "CCSD(T)": 240.9}, {"member": "SnCl3 (X = Cl)", "note": "It's within the check.", "ωB97M-V": 183.2, "PBE0-D3(BJ)": 189.4, "r²SCAN-D4": 199.4, "ωB97M(2)": 176.7, "CCSD(T)": 165.5}, {"member": "SnBr3 (X = Br)", "note": "It's within the check.", "ωB97M-V": 134.1, "PBE0-D3(BJ)": 150.4, "r²SCAN-D4": 159.5, "ωB97M(2)": 137.0, "CCSD(T)": 128.9}, {"member": "SnI3 (X = I)", "note": "It's within the check.", "ωB97M-V": 92.3, "PBE0-D3(BJ)": 111.4, "r²SCAN-D4": 114.9, "ωB97M(2)": 98.2, "CCSD(T)": 91.0}, {"member": "Sn(NMe2)3 (X = NMe2, dimethylamido)", "ωB97M-V": 77.8, "PBE0-D3(BJ)": 82.8, "r²SCAN-D4": 87.0, "ωB97M(2)": 80.4, "CCSD(T)": 78.2}, {"member": "Sn(OH)3 (X = OH, hydroxo)", "ωB97M-V": 174.8, "PBE0-D3(BJ)": 176.3, "r²SCAN-D4": 186.3, "ωB97M(2)": 174.3, "CCSD(T)": 165.7}], "agreement": {"margin": 4.0, "all methods": {"on_each_member's_sign": {"agree": 9, "disagree": 0}, "on_each_pair's_order": {"agree": 33, "disagree": 1, "too_close_to_tell": 2}}, "PBE0-D3(BJ) against ωB97M-V": {"on_each_member's_sign": {"agree": 9, "disagree": 0}, "on_each_pair's_order": {"agree": 35, "disagree": 0, "too_close_to_tell": 1}, "mean_difference": 5.36, "mean_absolute_difference_as_percent_of_the_mean_size": 3.6, "mean_absolute_difference_in_changes_between_members_as_percent_of_their_mean_size": 12.6}, "r²SCAN-D4 against ωB97M-V": {"on_each_member's_sign": {"agree": 9, "disagree": 0}, "on_each_pair's_order": {"agree": 34, "disagree": 1, "too_close_to_tell": 1}, "mean_difference": 11.5, "mean_absolute_difference_as_percent_of_the_mean_size": 9.1, "mean_absolute_difference_in_changes_between_members_as_percent_of_their_mean_size": 21.2}, "ωB97M(2) against ωB97M-V": {"on_each_member's_sign": {"agree": 9, "disagree": 0}, "on_each_pair's_order": {"agree": 35, "disagree": 0, "too_close_to_tell": 1}, "mean_difference": 0.444, "mean_absolute_difference_as_percent_of_the_mean_size": 1.8, "mean_absolute_difference_in_changes_between_members_as_percent_of_their_mean_size": 6.8}, "CCSD(T) against ωB97M-V": {"on_each_member's_sign": {"agree": 9, "disagree": 0}, "on_each_pair's_order": {"agree": 35, "disagree": 0, "too_close_to_tell": 1}, "mean_difference": -7.14, "mean_absolute_difference_as_percent_of_the_mean_size": 4.5, "mean_absolute_difference_in_changes_between_members_as_percent_of_their_mean_size": 10.6}}}, {"quantity": "the length of the bond that breaks, in Å", "methods_and_checks": ["Relaxed in PBE0-D3(BJ), in the DFT code. On 33 measured gas-phase bond lengths, PBE0-D3(BJ) is off by a mean of 0.009 Å (0.5%), and passes the marks that were set beforehand."], "members": [{"member": "SnH3 (X = H)", "PBE0-D3(BJ)": 1.716}, {"member": "SnMe3 (X = Me)", "PBE0-D3(BJ)": 2.165}, {"member": "SnEt3 (X = Et)", "PBE0-D3(BJ)": 2.183}, {"member": "SnF3 (X = F)", "PBE0-D3(BJ)": 1.909}, {"member": "SnCl3 (X = Cl)", "PBE0-D3(BJ)": 2.332}, {"member": "SnBr3 (X = Br)", "PBE0-D3(BJ)": 2.489}, {"member": "SnI3 (X = I)", "PBE0-D3(BJ)": 2.709}, {"member": "Sn(NMe2)3 (X = NMe2, dimethylamido)", "PBE0-D3(BJ)": 2.069}, {"member": "Sn(OH)3 (X = OH, hydroxo)", "PBE0-D3(BJ)": 1.972}]}]}